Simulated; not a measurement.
{"molecule": "BMe2(NCO)", "what": "The cross section and rate for the ionisation of (isocyanato)dimethylborane by electrons, with its polarisability, in the gas", "formula": "C3H6BNO", "ligands": {"Me": "methyl", "NCO": "isocyanato"}, "about": "Each species is calculated as one molecule in vacuum, in its lowest form found. Molecules are chosen to fill series, and some have never been made.", "series": ["The ions of MMe2(NCO), in the gas", "The ions of B(NCO)X2, in the gas", "The ions of BMe2X, in the gas", "The ions of BMe₃₋ₙ(NCO)ₙ, in the gas"], "method": {"structure": "The lowest form found of the neutral, a singlet, from starts that the learned potential OrbMol-v2 proposed. It was relaxed in ωB97X-D3(BJ), in PySCF.", "cross_section": "The binary-encounter-Bethe (BEB) model of Kim and Rudd (Phys. Rev. A 50, 3954), a formula with no fitted constant, on the binding and kinetic energies of Hartree–Fock orbitals from PySCF 2.15.1. Those are in def2-TZVP. The level with the largest share (100%) of the orbital that ωB97X-D3(BJ)'s ion lacks is moved to ωB97M-V's vertical ionisation energy, as is any that lies above that, and the others keep Hartree–Fock's energies, which are often too deep. The rates depend strongly on those levels, so they're rougher than the peak. It's the total over all the ions that a collision gives, but leaves out excitation followed by autoionisation. Orbitals of like energies are listed together.", "on_G₀W₀'s_levels": "The same sum, on ωB97X-D3(BJ)'s orbitals in that basis, with their binding energies from PySCF's G₀W₀ (density-fitted, by analytic continuation), and with no level moved. Each estimates a band of the photoelectron spectrum, without spin–orbit coupling, though beyond about 20 eV a real band often breaks up into satellites. Levels that DFT puts deeper than 40 eV only keep DFT's energies, and are marked so. A level's make-up is Löwdin's, in the free atoms' orbitals.", "dipole_and_polarisability": "ωB97M-V without its VV10 term, in PySCF, with all electrons in x2c-TZVPPall and diffuse functions. The polarisability is the electronic part alone, from the dipole in small static fields."}, "checks_against_measurements": ["On 13 measured peak cross sections of main-group molecules (etchants, CO2 and halides of Si, Ga, Ge and Sn), BEB on Hartree–Fock's levels is off by a mean of 1.54 Å² (20.6%), and it misses the limits that were set beforehand (20% in values, 50% in their differences, and 85% of those with the right sign). Its mean signed error is -9.8%, and its largest is 3.71 Å². Its differences between related molecules are 38% off, and 10 of the 11 that are clearly not zero have the right sign. On those 13, BEB on G₀W₀'s levels is off by 22.7%, and misses the limits too. On 7 more (alcohols, oxides of nitrogen and C2H2), which are too few to judge, the two are off by 12.5% and 20.6%, or 16.1% and 19.5% with a rough value for SiMe4.", "The rates, and the cross sections away from the peak, aren't checked.", "On 240 measured photoelectron bands up to 20 eV, of 50 small closed-shell molecules with no metal (matched in order), G₀W₀ is off by a mean of 0.24 eV (1.6%) and at most 1.0 eV, which passes the limit of 3% that was set beforehand. On 58 measured first bands of closed shells, many with heavy atoms, G₀W₀ is off by a mean of 0.15 eV (1.3%) and at most 0.5 eV, which passes the limit of 3% that was set beforehand. Radicals' aren't checked.", "On 16 measured polarisabilities (of hydrides, halides, three metallocenes and OsO4), ωB97M-V is off by a mean of 0.31 Å³ (3.6%), which passes the limit of 6% that was set beforehand, as do its trends. It had no case like this one, so this counts as unchecked."], "vertical_ionisation_energy_eV": {"ωB97M-V": 10.4, "PBE0-D3(BJ)": 10.17, "r²SCAN-D4": 9.94, "B2GP-PLYP-D3(BJ)": 10.53, "CCSD(T)": 10.55}, "Hartree–Fock_orbitals_[binding_eV,kinetic_eV,electrons]": [[11.4, 46.2, 2, "moved to the ionisation energy"], [12.4, 48.6, 2], [13.5, 36.4, 2], [14.4, 32.4, 2], [14.8, 26.6, 2], [15.2, 31.0, 2], [15.5, 25.5, 2], [16.2, 27.5, 2], [17.7, 45.3, 4], [19.7, 68.9, 2], [22.2, 50.5, 2], [25.5, 34.0, 2], [26.7, 34.0, 2], [34.2, 59.0, 2], [39.9, 75.1, 2], [207.7, 296.7, 2], [306.7, 435.9, 6], [423.8, 601.7, 2], [560.8, 794.4, 2]], "BEB_cross_section_Å²": {"12 eV": 0.154, "15 eV": 0.736, "20 eV": 2.97, "30 eV": 6.76, "50 eV": 10.2, "70 eV": 11.2, "100 eV": 11.2, "200 eV": 9.17, "500 eV": 5.51, "1000 eV": 3.37}, "its_peak": {"eV": 82, "Å²": 11.3}, "BEB_rate_coefficient_for_Maxwellian_electrons_m³_per_s": {"kT = 2 eV": {"value": 1.3e-16, "with_the_methods'_highest_and_lowest_ionisation_energies": [1.2e-16, 1.5e-16]}, "kT = 3 eV": {"value": 1.3e-15, "with_the_methods'_highest_and_lowest_ionisation_energies": [1.3e-15, 1.4e-15]}, "kT = 5 eV": {"value": 1.1e-14, "with_the_methods'_highest_and_lowest_ionisation_energies": [1e-14, 1.1e-14]}, "kT = 10 eV": {"value": 6.5e-14, "with_the_methods'_highest_and_lowest_ionisation_energies": [6.5e-14, 6.7e-14]}}, "on_G₀W₀'s_levels": {"G₀W₀_levels_[binding_eV,kinetic_eV,electrons,make-up]": [[10.7, 49.3, 2, "37% N 2p, 28% C 2p"], [11.6, 51.4, 2, "53% N 2p, 36% O 2p"], [12.6, 37.4, 2, "44% C 2p"], [13.5, 34.3, 2, "55% C 2p, 25% H 1s"], [14.0, 26.9, 2, "58% C 2p, 38% H 1s"], [14.3, 31.7, 2, "51% C 2p, 27% H 1s"], [14.7, 26.4, 2, "54% C 2p, 30% H 1s"], [15.2, 27.6, 2, "59% C 2p, 24% H 1s"], [16.1, 44.5, 4, "37% C 2p, 36% O 2p"], [17.4, 70.9, 2, "66% O 2p, 21% O 2s"], [19.9, 50.0, 2, "47% N 2p"], [22.5, 34.8, 2, "49% C 2s, 33% H 1s"], [23.5, 34.8, 2, "46% C 2s, 29% H 1s"], [29.2, 60.5, 2, "45% N 2s, 26% C 2p"], [34.0, 76.3, 2, "55% O 2s"], [187.3, 296.2, 2, "99% B 1s", "DFT's"], [280.4, 435.3, 6, "99% C 1s", "DFT's"], [392.6, 601.2, 2, "99% N 1s", "DFT's"], [524.2, 793.7, 2, "100% O 1s", "DFT's"]], "BEB_cross_section_Å²": {"12 eV": 0.135, "15 eV": 0.981, "20 eV": 3.68, "30 eV": 7.91, "50 eV": 11.6, "70 eV": 12.6, "100 eV": 12.4, "200 eV": 10.1, "500 eV": 6.02, "1000 eV": 3.68}, "its_peak": {"eV": 80, "Å²": 12.6}, "BEB_rate_coefficient_for_Maxwellian_electrons_m³_per_s": {"kT = 2 eV": 1.5e-16, "kT = 3 eV": 1.6e-15, "kT = 5 eV": 1.3e-14, "kT = 10 eV": 7.7e-14}, "agreement": "Its first level, at 10.70 eV, is 3% above ωB97M-V's vertical ionisation energy. Its peak is 11% above that on Hartree–Fock's levels, and its rate at kT = 3 eV is 22% above theirs."}, "in_ωB97M-V": {"dipole_moment_D": 2.09, "mean_polarisability_Å³": 9.21}, "atoms_in_ωB97X-D3(BJ)_Å": "B 0.000 0.000 0.000; C -0.515 -1.477 -0.128; H 0.158 -2.207 0.328; H -0.728 -1.766 -1.159; H -1.467 -1.541 0.418; C 1.016 0.448 1.113; H 1.026 1.522 1.307; H 2.023 0.167 0.773; H 0.856 -0.090 2.051; O -0.620 3.173 -1.794; C -0.529 2.100 -1.345; N -0.491 0.970 -0.948", "run_times": ["ωB97X-D3(BJ) relaxations of a neutral species, with its vibrations, and its single points in four functionals and with spin–orbit coupling, and its ions at that structure, its Hartree–Fock orbitals and its dipole in small fields, in PySCF (12 atoms): 831 s on 4 vCPUs (Intel Xeon).", "ωB97X-D3(BJ) single points of a neutral and its cation, with the neutral's Hartree–Fock orbitals and G0W0 levels, in PySCF (12 atoms): 30 s on 4 vCPUs (Intel Xeon)."]}